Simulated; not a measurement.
{"formula": "InAl3P4", "space_group": "P-43m", "property": "point defect", "of": {"defect": "C on P's site"}, "method": {"name": "HSE06 supercell at one k-point, with the atoms relaxed from where r²SCAN left them after a search in PBEsol, and corrected for its size, with r²SCAN's changes of energy in a larger supercell of 96 atoms", "program": "VASP 6.6.1, with our DFT code for the band gap and the permittivities, and pydefect 0.10.1 for the correction", "known_error": "Only two deep acceptors' levels were checked, which were 0.06 and 0.13 eV deeper than measured; those tests had no larger supercell and no relaxation in the hybrid."}, "notes": ["Only the nearest neighbours are listed, so longer bonds may be left out.", "The remaining notes are on the crystal's structure and ground state.", "The gap in r²SCAN is typically 20 to 30% too narrow, by our tests."], "caution": "Some of these results are doubtful; see the notes after them.", "values": {"host_band_gap_eV": 2.41, "stable_charges": [0, -1], "transition_levels": [{"charges": "0/-1", "above_valence_band_eV": 0.14, "below_conduction_band_eV": 2.27, "kind": "shallow acceptor"}]}, "structure": {"cell": {"a": 5.58}, "sites": [["In", "1a", 0, 0, 0], ["Al", "3c", 0, 0.5, 0.5], ["P", "4e", 0.261, 0.261, 0.261]], "relaxed_in": "r²SCAN", "starting_structure": "an ordered model of a disordered alloy, made by putting other elements into a structure from the Materials Project or the Crystallography Open Database and relaxing it with the learned potential PET-OMat"}, "ground_state": {"method": "r²SCAN", "program": "our DFT code", "energy_above_hull_meV_per_atom": 12, "magnetic_order": "none"}, "notes_on_the_results": {"notes": ["Charges from +3 to −1 were calculated, in a supercell of 48 atoms whose images lie 9.7 Å apart. There, at one mean-value k-point, away from Γ, VASP relaxed 21 defect structures with PBEsol, and then, with r²SCAN, the best at each charge that the defect held. A relaxation stops, often at its first step in the second functional, once it is predicted to gain under 4 meV more in the first or 8 meV in the second, and that gain is counted. One that runs out of steps may have up to 50 meV left. The size correction (after Kumagai and Oba) uses a static permittivity of 10.2.", "VASP then relaxed the perfect cell and five of the defect's structures in HSE06, on the same lattice. The perfect cell's atoms moved by up to 0.01 Å, which gained 0.00 eV, and the defect's structures were given the same moves beforehand. The valence-band top is the perfect cell's highest level, moved by r²SCAN's step from its k-point to the true top, and the gap of 2.4 eV is HSE06's by our DFT code.", "With r²SCAN, VASP also relaxed the states that are stable or nearly so in a larger supercell, of 96 atoms whose images lie 13.7 Å apart, and corrected them likewise. That changed their energies by −0.03 eV at −1. HSE06 wasn't run in that cell, and its energies at those charges are given the same changes.", "As the Fermi level rises through the gap, the defect's charge goes from 0 to −1. (0/−1) is shallow: no deeper state of its hole was found, and a hydrogen-like model with a calculated band mass of 1.1 free-electron masses binds it by roughly 0.14 eV. No positive state was found to be stable in the gap (though the crossing (+1/−1) lies only 0.39 eV inside the valence band).", "Counting from the valence-band top, the study from r²SCAN's energies, in the same gap, has (0/−1) shallow, about 0.14 eV from the valence-band top by a hydrogen-like model.", "At a charge of −1, it has 3 Al at 2.01 Å and 1 In at 2.23 Å, where P had 3 Al at 2.38 Å and 1 In at 2.52 Å.", "In HSE06 some of the charge is in a band at a charge of 0, so that state is left out.", "The defect's own relaxation in HSE06 gained 0.02 eV at +3, 0.04 eV at +2, 0.01 eV at +1 and 0.00 eV at −1.", "These further numbers aren't settled. A state at a charge of 0 isn't counted, since some of the charge is in a band. If it is counted, then by HSE06's own states, at +3, +2, +1, 0 and −1, (0/−1) lies 0.03 eV inside the valence band. The energy of so spread a hole depends on the cell. At its one k-point, the perfect crystal's highest filled level lies 0.40 eV below the valence-band top, and the hole gains up to 0.13 eV by exchange with itself.", "A shallow level's depth isn't the hybrid's own, since the model takes its mass and permittivity from the study in r²SCAN. HSE06 often makes so wide a gap too narrow, by a few tenths of an eV or, in the widest, by over 2 eV, so levels may lie further from one edge or both than is given, and one just inside the true gap may be missed."]}, "run_times": {"this_property": ["Our DFT code, r²SCAN single point (8 atoms, 54 k-points): 6 s on 4 vCPUs (AMD EPYC).", "Our DFT code, HSE06 single point (8 atoms, 54 k-points): 10 s on 16 vCPUs (AMD EPYC).", "Our DFT code, r²SCAN single point with band energies (8 atoms, 108 k-points, bands at 4 k-points): 5 s on 4 vCPUs (AMD EPYC).", "Our DFT code, r²SCAN DFPT Γ-point phonons, permittivity and Born charges with their ground state (8 atoms, 5×5×5 k-mesh, 5×5×5 k-mesh for the density and further k-points of its own for the field's response): 13 s on 16 vCPUs (AMD EPYC).", "pydefect, finite-size charge corrections, 28 runs: 2 to 3 s each on 4 vCPUs, summing to 61 s.", "Its runs, timed or not, include those on the perfect crystal, and the semilocal search for the defect's structures."]}}